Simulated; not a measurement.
{"formula": "BiCuS2", "space_group": "Pnma", "property": "doping limits", "method": {"name": "r²SCAN+rVV10 supercells of the charged native defects, at one k-point, corrected for their size, and set against HSE06's band edges", "program": "VASP 6.6.1, with our DFT code for the band edges and the permittivity, and pydefect 0.10.1 for the correction", "known_error": "Where two crystals' limits differed by 0.75 eV or more, the one with the lower value had reached the higher measured carrier density in 26 of 26 p-type pairs, mostly against three oxides, and 36 of 47 n-type ones, and in wide gaps the limits can be too hopeful by 0.7 eV or more."}, "notes": ["The limits are from vacancies of Bi, Cu and S; interstitial Bi, Cu and S; the antisites S on Cu, S on Bi, Cu on S, Bi on Cu, Cu on Bi and Bi on S. Net charges are in brackets, with any spin. With its electrons paired, each is taken at its usual charges, or, if it has none, at growing charges of both signs, up to one that is too great for it, and beyond 4 only as far as its ions' full charges lead. Unpaired electrons are tried where one of those states has a level for them. A listed state needn't be the defect's stable one anywhere in the gap, and at a high charge may include carriers that the host traps beside it. The supercell has 64 atoms, and its images lie 9.9 Å apart. There, at one mean-value k-point, away from Γ, VASP relaxed 50 defect structures with PBEsol, and then, with r²SCAN+rVV10, each defect's best at each charge that it held. A relaxation stops, often at its first step in the second functional, once it is predicted to gain under 4 meV more in the first or 8 meV in the second, and that gain is counted. One that runs out of steps may have up to 50 meV left. The size correction (after Kumagai and Oba) uses a static permittivity of 17 to 38 by axis.", "A limit is the Fermi level at which the first of these native defects costs nothing, and says nothing of whether a dopant dissolves or is shallow.", "The remaining notes are on the crystal's structure and ground state.", "r²SCAN+rVV10 puts Cu's and Ag's filled d levels too high, so such a compound's gap is typically 0.6 to 1.1 eV too narrow, and can close.", "With spin–orbit coupling a gap in r²SCAN+rVV10 is usually too narrow, so it needn't be nearer the real one than the gap without."], "structure": {"cell": {"a": 6.18, "b": 3.891, "c": 14.362}, "sites": [["Bi", "4c", 0.2323, 0.25, 0.0623], ["Cu", "4c", 0.2443, 0.25, 0.8285], ["S", "4c", 0.1389, 0.25, 0.4011], ["S", "4c", 0.377, 0.25, 0.6804]], "relaxed_in": "r²SCAN+rVV10", "starting_structure": "a measured one from the Crystallography Open Database"}, "values": {"host_band_gap_eV": 1.3, "p_type_limit_above_valence_band_eV": -0.04, "n_type_limit_below_conduction_band_eV": 0.31, "growth_for_these_limits": "the best for each doping"}, "ground_state": {"method": "r²SCAN+rVV10", "program": "our DFT code", "energy_above_hull_meV_per_atom": 0, "magnetic_order": "none"}, "notes_on_the_results": {"notes": ["Aligned by the mean electrostatic potential, HSE06's valence-band top lies 0.55 eV below r²SCAN+rVV10's, and its conduction-band bottom 0.03 eV above r²SCAN+rVV10's, whose gap is 0.72 eV with the supercell's settings. These values leave out spin–orbit coupling, which narrows the ground state's gap by 0.17 eV. The chemical potentials are bounded by the crystal's competing phases, calculated in our DFT code with r²SCAN+rVV10 at 0 K. Any lower form of its own formula is ignored.", "p-type limit: −0.04 eV, counted from the valence-band top into the gap, and so inside the band. Only with the Fermi level there would interstitial Cu (+) cost nothing. By HSE06's edges that is too near the edge to tell whether p-type doping is hindered. This is in the growth that favours p-type doping most, with chemical potentials, counted from the elements at 0 K, of −0.25 eV for Bi, −0.05 eV for Cu and −0.59 eV for S, in equilibrium with solid Bi₂S₃ from the Materials Project and solid Cu₃S₂ (structure by analogy). The limit depends on how stable solid Cu₃S₂ really is, for which only a predicted structure was used.", "In that growth, with the Fermi level at the valence-band top, the formation energies, in the order in which the donors would pin it, are 0.04 eV for interstitial Cu (+), 0.30 eV for interstitial Bi (3+), 0.40 eV for Bi on Cu (2+), 0.52 eV for the S vacancy (2+), 1.25 eV for Cu on S (+), 1.32 eV for Bi on Cu (+, spin 1/2) and 1.97 eV for S on Bi (+). Interstitial Cu (+) has 3 S at 2.23 to 2.33 Å and 2 Cu at 2.45 to 2.48 Å.", "n-type limit: 0.31 eV, counted from the conduction-band bottom into the gap. With the Fermi level there, Cu on Bi (2−) costs nothing. This is in the growth that favours n-type doping most, with chemical potentials, counted from the elements at 0 K, of −0.09 eV for Bi, 0.00 eV for Cu and −0.69 eV for S, in equilibrium with elemental Cu and solid Bi₂S₃ from the Materials Project.", "In that growth, with the Fermi level at the conduction-band bottom, the formation energies, in the order in which the acceptors would pin it, are −0.62 eV for Cu on Bi (2−), 0.05 eV for the Bi vacancy (3−), 0.02 eV for the Cu vacancy (−), 0.50 eV for Cu on Bi (−, spin 1/2), 0.94 eV for Bi on S (−), 1.95 eV for interstitial S (2−), 1.88 eV for Cu on S (−) and 2.35 eV for interstitial S (−, spin 1/2). Cu on Bi (2−) has 3 S at 2.22 Å, where Bi had 5 S at 2.57 to 3.13 Å (of which 2 S are now 3.90 Å away), and lies 1.2 Å off the site.", "Interstitial Bi (5+), interstitial Bi (4+), S on Cu (3+), S on Cu (+), S on Cu (2+), Cu on S (3+), Cu on S (2+), Bi on Cu (4+), Bi on Cu (3+) and the Bi vacancy (2−) are left out, since each doesn't hold that charge here, and takes electrons from the valence band or from distant atoms. The S vacancy (2−), the S vacancy (−), Cu on S (3−) and Cu on S (2−) are left out, since each doesn't hold that charge here, and gives electrons to the conduction band or to distant atoms. Whether a defect holds a charge was tested only in PBEsol or r²SCAN, so a state that is left out might be held with the Fermi level between r²SCAN's band edge and HSE06's. The p-type limit lies beyond r²SCAN's own band edge, so such a state could pin the Fermi level sooner. A hole or an electron in a wide orbital that is made of a band's own states is taken to move with that band's edge from r²SCAN to HSE06. The formation energies above include that change, which is 0.03 eV for Bi on Cu (+, spin 1/2), 0.05 eV for Cu on S (−) and 0.55 eV for Cu on Bi (−, spin 1/2)."]}, "run_times": {"this_property": ["Our DFT code, r²SCAN single point, 2 runs (16 atoms): 7 s (24 k-points) and 14 s (112 k-points) on 4 vCPUs (AMD EPYC).", "Our DFT code, r²SCAN single point with band energies, 2 runs (16 atoms, 80 k-points): 9 s (bands at 52 k-points) and 12 s (bands at 103 k-points) on 16 vCPUs (AMD EPYC).", "Our DFT code, r²SCAN single point with band energies, 2 runs (16 atoms): 16 s (80 k-points, bands at 22 k-points) and 18 s (64 k-points, bands at 4 k-points) on 4 vCPUs (AMD EPYC).", "Our DFT code, HSE06 single point with band energies (16 atoms, 64 k-points, bands at 5 k-points): 2.5 min on 32 vCPUs (AMD EPYC).", "Our DFT code, r²SCAN DFPT Γ-point phonons, permittivity and Born charges with their ground state (16 atoms, 80 k-points, 288-point k-mesh for the density and further k-points of its own for the field's response): 4.0 min on 16 vCPUs (AMD EPYC).", "pydefect, finite-size charge corrections, 65 runs: 2 to 4 s each on 4 vCPUs, summing to 2.8 min.", "Its runs, timed or not, include those on the perfect crystal, and any on an element, but not those behind its hull of competing phases."]}}